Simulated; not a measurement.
{"formula": "C6H11N7O4", "space_group": "P-1", "property": "band gap", "method": {"name": "HSE06, without phonons or spin–orbit coupling, but for the values that name the coupling", "program": "dft", "known_error": ""}, "notes": ["Coordinates of k are in the reciprocal axes of the conventional cell."], "values": {"band_gap_eV": 3.71, "gap_type": "indirect", "valence_top_at": "zone-boundary point k = (0, 0.5, 0)", "conduction_bottom_at": "Γ", "least_direct_gap_eV": 3.83, "least_direct_gap_at": "Γ", "band_gap_with_spin_orbit_eV": 3.71}, "structure": {"cell": {"a": 6.569, "b": 7.827, "c": 10.397, "alpha": 70.99, "beta": 85.46, "gamma": 67.63}, "sites": [["C", "2i", 0.1264, 0.2418, 0.4558], ["C", "2i", 0.1908, 0.0765, 0.7047], ["C", "2i", 0.2254, 0.053, 0.4464], ["C", "2i", 0.2995, 0.8948, 0.5644], ["C", "2i", 0.3561, 0.3644, 0.9935], ["C", "2i", 0.3741, 0.7821, 0.3861], ["H", "2i", 0.0268, 0.9407, 0.8999], ["H", "2i", 0.0468, 0.3724, 0.608], ["H", "2i", 0.0965, 0.1536, 0.9796], ["H", "2i", 0.1072, 0.624, 0.9041], ["H", "2i", 0.2121, 0.4748, 0.8025], ["H", "2i", 0.2234, 0.0544, 0.2372], ["H", "2i", 0.2011, 0.4658, 0.1476], ["H", "2i", 0.3752, 0.8906, 0.9536], ["H", "2i", 0.4704, 0.2913, 0.1876], ["H", "2i", 0.4565, 0.5878, 0.589], ["H", "2i", 0.4452, 0.7732, 0.1299], ["O", "2i", 0.0523, 0.4002, 0.3608], ["O", "2i", 0.0614, 0.1411, 0.074], ["O", "2i", 0.1649, 0.0999, 0.8207], ["O", "2i", 0.4392, 0.6673, 0.3189], ["N", "2i", 0.1154, 0.2392, 0.591], ["N", "2i", 0.2024, 0.4905, 0.8957], ["N", "2i", 0.2747, 0.9799, 0.3372], ["N", "2i", 0.2871, 0.8976, 0.6923], ["N", "2i", 0.3429, 0.3828, 0.117], ["N", "2i", 0.3909, 0.7306, 0.5261], ["N", "2i", 0.4794, 0.7828, 0.0312]], "relaxed_in": "r²SCAN+rVV10", "starting_structure": "a measured one from the Crystallography Open Database"}, "ground_state": {"method": "r²SCAN+rVV10", "program": "dft", "energy_above_hull_meV_per_atom": 43, "band_gap_eV": 2.96, "magnetic_order": "none"}, "notes_on_the_results": {"notes": ["Spin–orbit coupling doesn't change the gap in r²SCAN on this structure, and so is taken not to change HSE06's.", "The remaining notes are on the crystal's structure and ground state.", "Its volume ends 6% smaller than in the measured structure from which it began. The calculation leaves out thermal and zero-point expansion."]}, "run_times": {"this_property": ["HSE06 single point with band energies (56 atoms, 24 k-points, bands at 5 k-points): 25 s on 32 vCPUs (AMD EPYC).", "r²SCAN single point, 2 runs (56 atoms): 5 s (24 k-points) and 18 s (100 k-points) on 16 vCPUs (AMD EPYC).", "r²SCAN single point with band energies, 3 runs (56 atoms, 24 k-points): from 14 s (bands at 30 k-points) to 22 s (bands at 74 k-points) on 16 vCPUs (AMD EPYC), summing to 55 s.", "r²SCAN+SOC single point with band energies (56 atoms, 24 k-points, with a search for the band edges over many further k-points): 19 s on 16 vCPUs (AMD EPYC).", "Together these used 39 vCPU-minutes.", "Of these, the runs added for a study of the band edges with spin–orbit coupling (methods run: r²SCAN, r²SCAN+SOC) used 26 vCPU-minutes.", "A calculation may also rest on runs that weren't added for it."]}}